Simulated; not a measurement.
{"material": "amorphous Si₃₆As₂₄Te₄₀", "family": "selector and phase-change alloys", "design": {"base": "Te", "second": "As", "second_percent": 24, "third": "Si", "third_percent": 36, "fourth": null, "fourth_percent": 0}, "nominal_atomic_percent": {"As": 24.0, "Si": 36.0, "Te": 40.0}, "method": "One cell of this glass, which learned potentials quenched from the melt and DFT then relaxed. One cell's values scatter about the glass's. The melts were cooled under a load, which was chosen to bring six trial glasses near their measured densities. So fast a quench leaves more disorder than a real glass has, and the composition may really crystallise or unmix. VASP then calculated the cells in r²SCAN+rVV10 at one k-point, without spin. A cell counts as relaxed if no force is over 0.15 eV/Å. A learned potential proposes how the ions follow a strain or a field, and directions in which it slides are pinned. That can leave one cell's modulus a fifth too high. The moduli are Voigt's averages, an upper bound. Neighbours are counted within 0.4 Å of the sum of their covalent radii but not across four-membered rings, and their means are over the atoms. The mean bond length averages each kind of bond's median. The formation energy is from the elements' crystals and molecules, whose runs had their own cutoff and k-meshes, with no correction. The electrons' responses are plain r²SCAN's. The spectrum is of independent electrons on a finer mesh, with the empty bands raised by HSE06's shift. Tauc's line is fitted where α is 100,000 to 400,000 per cm. The index is at 1550 nm, from that spectrum alone. The index leaves out the defects' absorption, below the Tauc gap or under 0.25 eV in r²SCAN. A nearly gapless cell's index can be a fifth from the others'.", "check_against_measurements": {"summary": "Against measurements on chalcogenide films and glasses, this method's mean error, and its root-mean-square error in a change, were: density 3% low and 4% (32 cases, and 1 with no value); Young's modulus 14% low and 20% (32 cases); index 7% high and 11% (18 cases); dielectric constant κ 4% high and 24% (8 cases, and 2 with no value); Tauc gap 22% low and 29% (27 cases). Over amorphous materials of all sorts, they were 1% high and 2% for 50 bond lengths, and 1% high and 13% for 53 coordination numbers. Between like materials the Tauc gap did no better than predicting no change. There were too few cases to judge dielectric constant κ. No formation energy or thermal conductivity was compared.", "properties": {"density": {"bar": "met", "least_change_taken_as_resolved": "10%"}, "Young's modulus": {"bar": "missed, with an error in a change of 20%, against a bar of 13% and 44% for predicting no change", "least_change_taken_as_resolved": "22%"}, "refractive index": {"bar": "missed, with an error in a change of 11%, against a bar of 3.5% and 22% for predicting no change", "least_change_taken_as_resolved": "13%"}, "mean bond length": {"bar": "missed, with an error in a change of 2.7% among films, against a bar of 2% and 22% for predicting no change", "least_change_taken_as_resolved": "4%"}, "mean coordination number": {"bar": "missed, with an error in a change of 13% (15% among films), against a bar of 10% and 69% for predicting no change", "least_change_taken_as_resolved": "17%"}}, "failed": {"Tauc gap, between like materials": "an error in a change of 29%, against a bar of 9% and 24% for predicting no change"}}, "atoms_in_the_cell": {"As": 24, "Si": 36, "Te": 40}, "density_g_per_cm3": 4.34, "youngs_modulus_gpa": 27.218, "mean_coordination": 2.96, "mean_bond_length_angstrom": 2.489, "formation_energy_ev_per_atom": 0.05, "static_dielectric_constant": 12.53, "refractive_index": 3.303, "tauc_gap_ev": 1.158, "bulk_modulus_gpa": 20.28, "shear_modulus_gpa": 10.663, "electronic_dielectric_constant": 9.848, "hse06_gap_between_levels_at_gamma_ev": 0.936, "failures": [], "structure_from_the_learned_potential": {"cubic_cell_side_angstrom": 14.409, "positions_angstrom": {"As": [[12.638, 11.512, 3.836], [1.88, 10.884, 14.068], [8.059, 7.687, 12.069], [9.435, 9.716, 1.145], [8.974, 4.602, 11.781], [13.765, 9.107, 12.024], [6.424, 0.409, 2.499], [10.965, 13.672, 6.714], [6.619, 9.238, 5.071], [7.931, 12.453, 5.085], [12.64, 10.77, 9.068], [3.067, 4.194, 2.472], [12.312, 11.221, 0.758], [5.874, 11.434, 1.595], [10.171, 8.855, 13.333], [9.756, 2.296, 11.447], [14.357, 13.16, 11.374], [5.211, 1.703, 4.191], [7.067, 13.185, 7.389], [8.242, 2.686, 0.801], [10.349, 14.386, 2.665], [13.446, 6.664, 7.097], [12.089, 4.338, 9.428], [1.127, 6.718, 10.518]], "Si": [[14.225, 5.374, 9.014], [7.595, 8.26, 1.437], [12.551, 5.682, 12.906], [4.121, 1.752, 10.183], [0.524, 8.901, 14.133], [11.439, 4.033, 2.505], [3.152, 1.83, 3.014], [6.09, 12.724, 3.562], [5.434, 11.48, 8.036], [11.304, 6.212, 8.178], [10.444, 5.727, 1.191], [12.564, 9.599, 5.187], [8.015, 11.54, 0.471], [6.588, 7.493, 13.886], [5.304, 3.94, 3.361], [0.86, 10.989, 11.893], [6.851, 3.105, 9.238], [13.991, 12.78, 9.039], [0.199, 11.972, 0.9], [0.476, 5.573, 12.504], [13.087, 8.976, 1.151], [6.053, 9.371, 2.749], [6.72, 9.612, 11.682], [4.907, 7.567, 4.919], [0.257, 3.258, 4.399], [11.712, 7.333, 0.031], [6.92, 4.442, 1.711], [9.803, 2.315, 2.597], [11.056, 5.661, 11.108], [2.472, 3.406, 10.376], [8.329, 0.119, 3.94], [3.417, 12.238, 9.147], [9.672, 4.183, 14.016], [4.768, 10.431, 6.048], [10.837, 11.492, 7.64], [12.038, 10.457, 12.952]], "Te": [[13.827, 3.491, 2.01], [6.074, 2.511, 11.571], [11.998, 3.218, 13.539], [0.322, 0.063, 0.665], [8.471, 6.276, 2.812], [7.108, 5.645, 8.938], [10.689, 7.889, 9.942], [7.625, 11.875, 12.388], [3.531, 5.69, 10.387], [14.139, 9.279, 7.222], [12.943, 7.828, 3.417], [6.221, 9.353, 9.218], [11.689, 12.477, 11.46], [1.087, 3.302, 8.287], [3.498, 13.85, 11.11], [3.281, 8.452, 6.617], [5.622, 5.2, 14.123], [9.108, 2.014, 8.958], [1.596, 12.873, 7.487], [13.163, 13.531, 5.343], [5.766, 5.255, 5.468], [11.545, 5.122, 4.781], [3.969, 7.946, 2.598], [9.135, 5.601, 6.919], [9.366, 13.688, 0.323], [1.198, 3.152, 12.557], [12.714, 2.936, 5.952], [3.08, 0.275, 0.998], [12.42, 0.34, 8.633], [10.248, 9.528, 6.154], [1.701, 6.701, 14.385], [0.757, 11.198, 3.237], [3.843, 12.314, 4.62], [4.745, 9.007, 13.132], [1.928, 5.122, 4.677], [8.815, 2.384, 4.955], [8.882, 12.16, 9.051], [1.515, 1.128, 4.758], [2.631, 10.111, 10.293], [5.0, 2.042, 7.845]]}}, "structure_relaxed_by_dft": {"cubic_cell_side_angstrom": 14.466, "positions_angstrom": {"As": [[12.746, 11.559, 3.918], [1.901, 10.959, 14.19], [7.806, 7.524, 11.911], [9.394, 9.744, 0.987], [8.933, 4.69, 11.84], [13.885, 9.217, 12.136], [6.434, 0.459, 2.439], [11.044, 13.698, 6.775], [6.649, 9.309, 4.954], [8.013, 12.539, 5.023], [12.697, 10.765, 9.192], [3.09, 4.208, 2.583], [12.409, 11.261, 0.903], [5.902, 11.551, 1.526], [10.295, 8.98, 13.249], [9.409, 2.241, 11.464], [0.022, 13.219, 11.411], [5.317, 1.703, 4.246], [7.188, 13.221, 7.388], [8.28, 2.755, 0.764], [10.405, 14.449, 2.564], [13.415, 6.566, 7.141], [12.064, 4.308, 9.646], [1.024, 6.772, 10.559]], "Si": [[14.157, 5.361, 9.118], [7.546, 8.273, 1.233], [12.581, 5.79, 13.065], [4.129, 1.77, 10.282], [0.547, 8.971, 14.262], [11.519, 4.096, 2.431], [3.176, 1.85, 3.178], [6.158, 12.818, 3.504], [5.459, 11.546, 8.028], [11.276, 6.128, 8.282], [10.461, 5.814, 1.16], [12.762, 9.597, 5.227], [8.026, 11.592, 0.353], [6.506, 7.391, 13.784], [5.365, 3.95, 3.419], [0.945, 11.057, 11.968], [6.939, 2.836, 9.157], [14.074, 12.75, 9.085], [0.212, 12.045, 0.969], [0.432, 5.648, 12.576], [13.187, 8.993, 1.259], [6.078, 9.455, 2.619], [6.672, 9.537, 11.756], [4.923, 7.647, 4.846], [0.271, 3.374, 4.527], [11.738, 7.489, 0.078], [6.92, 4.463, 1.7], [9.879, 2.352, 2.52], [11.062, 5.71, 11.281], [2.486, 3.436, 10.445], [8.385, 0.153, 3.85], [3.41, 12.283, 9.13], [9.688, 4.277, 14.03], [4.833, 10.516, 6.006], [10.967, 11.483, 7.643], [12.168, 10.536, 13.133]], "Te": [[13.948, 3.554, 2.123], [6.409, 2.083, 11.533], [12.049, 3.337, 13.717], [0.307, 0.095, 0.716], [8.461, 6.372, 2.74], [7.179, 5.421, 8.977], [10.704, 7.878, 9.987], [7.654, 11.842, 12.328], [3.452, 5.783, 10.379], [14.166, 9.177, 7.357], [13.464, 7.852, 3.522], [6.136, 9.419, 9.271], [11.8, 12.52, 11.578], [1.024, 3.336, 8.385], [3.295, 13.926, 11.081], [3.317, 8.554, 6.553], [5.447, 5.137, 14.262], [9.308, 1.985, 8.908], [1.566, 12.796, 7.445], [13.186, 13.697, 5.288], [5.748, 5.336, 5.501], [11.467, 5.183, 4.707], [3.965, 8.051, 2.536], [9.108, 5.594, 6.956], [9.403, 13.733, 0.22], [1.191, 3.231, 12.631], [12.756, 3.157, 6.098], [3.053, 0.309, 1.136], [12.497, 0.261, 8.686], [10.391, 9.535, 6.108], [1.711, 6.734, 14.453], [0.831, 11.437, 3.348], [3.927, 12.451, 4.607], [4.72, 9.124, 13.336], [2.034, 5.134, 4.851], [8.919, 2.389, 4.903], [8.925, 11.99, 9.017], [1.532, 1.221, 4.944], [2.749, 10.171, 10.38], [4.846, 1.927, 7.888]]}}, "run_times": ["melt and quench on a learned NEP in LAMMPS, and an anneal on PET-MAD-S 1.6, 6 runs (100 atoms): 1,244 to 1,282 s each on 4 vCPUs (AMD EPYC).", "r²SCAN+rVV10 relaxation in VASP, 6 runs (100 atoms): 440 to 1,298 s each on 16 vCPUs (AMD EPYC, Intel Xeon).", "r²SCAN response to a field in VASP, 4 runs (100 atoms): 1,443 to 2,511 s each on 16 vCPUs (AMD EPYC, Intel Xeon).", "r²SCAN+rVV10 force constants in VASP, 4 runs (100 atoms): 415 to 623 s each on 16 vCPUs (AMD EPYC).", "r²SCAN+rVV10 elastic constants in VASP, 6 runs (100 atoms): 629 to 1,139 s each on 16 vCPUs (AMD EPYC, Intel Xeon).", "HSE06 levels in VASP, 4 runs (100 atoms): 134 to 195 s each on 16 vCPUs (AMD EPYC).", "r²SCAN optical spectrum in VASP, 4 runs (100 atoms): 421 to 672 s each on 16 vCPUs (AMD EPYC, Intel Xeon)."]}